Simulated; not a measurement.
{"film": "amorphous In–Ga–Zn oxide (In:Ga:Zn = 1:3:6)", "defect": "one added H", "series": "Added H atoms in amorphous In–Ga–Zn oxide (In:Ga:Zn = 1:3:6), from site to site", "method": "Plane-wave PAW DFT in our DFT code, at the one k-point (¼, ¼, ¼) and at the film's own fixed lattice. r²SCAN found the structures, with the middle of a smooth cutoff at 330 eV in the searches and then at 540 eV. HSE06, DD-PBE0 and HISS are single points at those structures, at 510 eV. DD-PBE0 has 1/ε∞ = 0.288 of exact exchange, by the film's calculated ε∞, and HISS is a double range-separated hybrid. An even number of electrons was relaxed without spin, and then tested for a lower magnetic state in r²SCAN, but in the hybrids only at saddles with a narrow gap. \"HSE06, relaxed\" is no single point, but has each structure converged again in HSE06. At each charge DFT relaxed starting structures about the site, and for a full shell that stayed there a learned potential proposed more. The lowest form at the site was taken, which needn't be the lowest in the cell. Where hops were searched, it then settled, step by step, into any lower minimum that it reaches with its electrons kept, either over less than 0.2 eV or, if that minimum is no hop away, by a way no higher than its lowest hop. Values are for the settled form unless they say otherwise. H was searched throughout one sphere, of radius 3.5 Å about an O, so its forms lie at different places. At +1 it's a hydroxyl. At −1 it was searched as H⁻ on metal, and separately as a hydroxyl beside two electrons that metals trap within 4.2 Å of the H, and a level takes the lower of those in each method unless it says otherwise. That second search mostly began by drawing two metals together as the O between them made way. It had no learned potential, hops or settling, so how fast its form arises is unknown, and charge 0 wasn't started from it. A hop moves an O or H by over 1.5 Å to another site, or changes what an H is bonded to. It keeps any trapped electrons at every minimum and saddle on its way, and in r²SCAN has a barrier back of at least 0.15 eV. Its barrier is r²SCAN's highest saddle over the start, with no zero-point energy or correction for images. Where it has several, those within 0.1 eV of that one were tested too, and some lower ones, as where its prefactor is large. Its rate adds the waiting time over any of them that lengthens the wait by a quarter or more in some method. An untested one may still be the slowest. A rate is along that one way, and counts no time in any minimum but the start. A hop's end may fall further. A single hop may be undone, so these aren't the activation energies of diffusion. Climbing-image nudged elastic bands (NEBs) ran towards the likeliest neighbouring minima. A saddle was sought at each hump, and any that converged was relaxed down both sides, until saddles, or NEBs with no hump, joined the two ends, or a few rounds had run. The lowest hops found are given, with each sort of end in turn. Rates are from harmonic transition-state theory with quantum modes and no thermal expansion, times Skodje and Truhlar's tunnelling factor for a parabolic barrier. A prefactor is one saddle's rate divided by exp(−barrier/kT), so it includes the zero-point energy, which the barrier leaves out. Every method's rate has r²SCAN's prefactor, in which any other mode within 15 cm⁻¹ of zero counts as 15. The modes are the whole cell's, at the lower cutoff. Structures and charges are r²SCAN's. In, Ga and Zn count as bonded to O within 2.65, 2.35 and 2.5 Å, and to H within 2.45, 2.2 and 2.25. A bond to O is broken or made if it passes that by 0.15 Å on both sides. Coordinates are in Å from the O, the vacant site, the H or the middle of two H.", "film's_making": "The film is modelled by 8 cubic, periodic and stoichiometric cells of 154 atoms, with no surface and no hydrogen of their own. A learned potential cooled each from a melt, at 10 K/ps from 1,900 to 700 K, at no pressure. r²SCAN relaxed the cells to zero pressure, though a cube keeps a shear stress of about 1 GPa, and aged them: it put a vacancy (neutral, and +2) or a proton at each O, or a hydride beside each metal atom, relaxed, undid that and relaxed again, and kept any form that was over 0.04 eV lower with no O–O or metal–metal bond. A wider search can still find lower ones. A sputtered or ALD film isn't made so, and its structure may differ.", "known_errors": "At 34 sites r²SCAN's search was repeated with twice the effort and another seed. Of their 50 lowest barriers, 37 stayed within 0.05 eV. The rest moved by a median of 24%, and three several-fold, mostly as the defect began in another form. At the full cutoff and with opposite finite differences, 12 hops' r²SCAN prefactors moved by 0.08 of a decade (root mean square; 20%), but the harmonic approximation itself wasn't tested. Converged again in cells eight times as large, in r²SCAN at the lower cutoff, 61 barriers moved by 0.10 eV (root mean square; 12% of their mean), and most where the defect rearranges the film widely. Nine more had saddles whose filled level lay over r²SCAN's conduction edge or within 0.3 eV of it, and at least four of those ionised. Even with their electrons kept at the defect, the nine fell by 25% on average (17% in HSE06 at those structures), and two by over 75%. At the same structures, 31 r²SCAN barriers differed in VASP by 0.05 eV (root mean square; 6%). Against the RPA at the same structures, 36 barriers of defects with H were on average 12% lower in r²SCAN, and 7 to 8% in HSE06 and DD-PBE0, while HISS's scattered by 12%. For 24 of bare vacancies, the root mean square difference was 5% in HSE06 and DD-PBE0, 10% in r²SCAN and 14% in HISS. ", "lab_check": "We found no measurement of single hops in a film, or of H⁻'s, so only H⁺'s long-range diffusion was tested. For H⁺ in crystalline In₂O₃, HSE06's diffusivity at 450 °C was 6 times the measured one, within our bar of 30 times, but its activation energy was 44% (0.21 eV) too high, which misses our bar of 25%. In amorphous InGaZnO₄, HSE06's diffusivity (a geometric mean of eight cells) was off from four measured ones by a factor of 12 (from the logarithms' root mean square), within the bar of 30, being about 12 times too low at 100 °C and 19 times too high at 400. Its activation energy was 54% (0.44 eV) over the slope through those four, which misses the bar of 25%, and the other methods' were 46 to 68% over. The search was widened after the first comparison, in which HSE06 had a factor of 14 and 61%. The four are from one study, by way of a later paper's figure, of films rich in H whose ratio we took to be 1:1:1, and don't lie on one line: deuterium's slope up to 200 °C is 0.89 eV, and H's from 300 °C is 1.29. In crystalline ZnO, where we set no bar as measured slopes disagree, HSE06's diffusivity at 300 °C was about 85 times two measured ones, which traps may lower. Models of films' anneals and transistors' drift that were built on like calculations have missed their tests against measurements.", "cell": {"atoms": "In7 Ga21 Zn42 O84", "side_Å": 12.53, "film's_density_g/cm³": 5.44}, "site": "cell 3, site 132, an O that was chosen at random, apart from its cell's others", "charges": [{"charge": "+1", "start": {"hydrogen_is": "a hydroxyl", "hydrogen": [{"nearest_O_Å": 0.97, "next_O_Å": 2.25, "between_those_O_Å": 3.21, "nearest_O's_metals": "Zn at 1.97 Å (4 O), In at 2.14 Å (5 O)", "Bader_charge_e": 0.58}]}, "search": "18 relaxations at neighbouring places, 25 NEBs and 33 saddles", "hops": [{"hop": "the proton moves to another O", "saddles_on_the_way": 2, "H_moves_Å": [2.41], "film's_change": {"furthest_move": "O by 1.11 Å", "move_over_0.5_Å": "1 O and 2 Zn", "bonds_broken": "2 Zn–O", "bonds_made": "2 Zn–O"}, "saddle": {"its_unstable_mode_moves_most": "H", "hydrogen": [{"nearest_O_Å": 1.087, "next_O_Å": 1.39, "between_those_O_Å": 2.42, "nearest_O's_metals": "Ga at 1.86 Å (4 O), Zn at 2.04 Å (4 O), In at 2.23 Å (6 O)", "Bader_charge_e": 0.61}], "atoms_within_3.5_Å_of_the_moving_H_xyz": "H 0.00 0.00 0.00; O 0.88 0.58 0.28; O -0.73 -0.86 -0.82; In 1.56 -0.87 -1.28; Zn -2.31 0.16 -0.50; Ga 1.09 0.34 2.11; Zn 0.57 2.14 -1.01; O -0.59 -0.23 2.62; O 1.15 0.88 -2.41; Zn -0.59 -2.73 -0.42; O -2.09 2.05 0.31; O 1.38 -2.64 -0.13; O 2.47 -0.85 2.20", "imaginary_wavenumber_cm⁻¹": 150}, "end": {"hydrogen_is": "a hydroxyl", "hydrogen": [{"nearest_O_Å": 0.983, "next_O_Å": 1.77, "between_those_O_Å": 2.65, "nearest_O's_metals": "Zn at 1.94 Å (4 O), Zn at 1.98 Å (4 O), In at 2.58 Å (6 O)", "Bader_charge_e": 0.59}]}, "end_over_the_start_eV": {"r²SCAN": 0.65, "HSE06": 0.58, "DD-PBE0": 0.57, "HISS": 0.53}, "barrier_eV": {"r²SCAN": 1.0, "HSE06": 0.95, "DD-PBE0": 0.95, "HISS": 0.93}, "barrier's_range_across_methods": {"eV": 0.08, "percent_of_their_mean": 8}, "zero-point_change_eV": -0.03, "rates": {"100 °C": {"prefactor_THz": 17.0, "log10_of_the_rate_per_second": {"r²SCAN": -0.3, "HSE06": 0.4, "DD-PBE0": 0.5, "HISS": 0.7}, "range_in_decades": 1.0, "H's_rate_over_D's": 1.8}, "250 °C": {"prefactor_THz": 11.0, "log10_of_the_rate_per_second": {"r²SCAN": 3.4, "HSE06": 3.9, "DD-PBE0": 3.9, "HISS": 4.1}, "range_in_decades": 0.7, "H's_rate_over_D's": 1.6}, "400 °C": {"prefactor_THz": 8.8, "log10_of_the_rate_per_second": {"r²SCAN": 5.4, "HSE06": 5.8, "DD-PBE0": 5.9, "HISS": 6.0}, "range_in_decades": 0.6, "H's_rate_over_D's": 1.5}}}, {"hop": "the proton moves to another O", "saddles_on_the_way": 2, "H_moves_Å": [4.03], "film's_change": {"furthest_move": "Zn by 0.70 Å", "move_over_0.5_Å": "1 Zn and 1 O", "bonds_broken": "1 Zn–O", "bonds_made": "1 Zn–O"}, "saddle": {"its_unstable_mode_moves_most": "H", "hydrogen": [{"nearest_O_Å": 1.174, "next_O_Å": 1.26, "between_those_O_Å": 2.41, "nearest_O's_metals": "Zn at 1.90 Å (4 O), In at 2.03 Å (5 O)", "Bader_charge_e": 0.61}], "atoms_within_3.5_Å_of_the_moving_H_xyz": "H 0.00 0.00 0.00; O -0.69 0.94 0.07; O 0.90 -0.84 0.28; Zn -1.37 0.29 1.72; In 2.27 0.62 -0.16; Zn 0.44 -1.93 1.80; In -1.73 2.29 -1.05; O -1.72 -1.57 1.98; O 1.70 1.99 -1.73; O 2.13 1.87 1.50; O 0.28 -0.16 -3.21; Ga 1.46 -1.50 -2.61; O -0.22 0.96 3.28; O 0.44 -2.83 -1.95; O 2.89 -0.51 -1.88", "imaginary_wavenumber_cm⁻¹": 812}, "end": {"hydrogen_is": "a hydroxyl", "hydrogen": [{"nearest_O_Å": 0.973, "next_O_Å": 2.4, "between_those_O_Å": 2.91, "nearest_O's_metals": "Zn at 2.02 Å (4 O), In at 2.24 Å (5 O), In at 2.44 Å (5 O)", "Bader_charge_e": 0.59}]}, "end_over_the_start_eV": {"r²SCAN": 0.54, "HSE06": 0.6, "DD-PBE0": 0.62, "HISS": 0.7}, "barrier_eV": {"r²SCAN": 1.02, "HSE06": 1.04, "DD-PBE0": 1.08, "HISS": 1.18}, "barrier's_range_across_methods": {"eV": 0.16, "percent_of_their_mean": 15}, "zero-point_change_eV": -0.12, "rates": {"100 °C": {"prefactor_THz": 140.0, "log10_of_the_rate_per_second": {"r²SCAN": 0.4, "HSE06": 0.1, "DD-PBE0": -0.4, "HISS": -1.7}, "range_in_decades": 2.1, "H's_rate_over_D's": 4.4}, "250 °C": {"prefactor_THz": 42.0, "log10_of_the_rate_per_second": {"r²SCAN": 3.8, "HSE06": 3.6, "DD-PBE0": 3.3, "HISS": 2.3}, "range_in_decades": 1.5, "H's_rate_over_D's": 2.9}, "400 °C": {"prefactor_THz": 22.0, "log10_of_the_rate_per_second": {"r²SCAN": 5.7, "HSE06": 5.6, "DD-PBE0": 5.3, "HISS": 4.5}, "range_in_decades": 1.2, "H's_rate_over_D's": 2.4}}}, {"hop": "the proton moves to another O", "saddles_on_the_way": 1, "H_moves_Å": [2.67], "film's_change": {"furthest_move": "O by 0.84 Å", "move_over_0.5_Å": "2 O and 1 Zn", "bonds_broken": "1 In–O", "bonds_made": "2 Zn–O"}, "saddle": {"its_unstable_mode_moves_most": "H", "hydrogen": [{"nearest_O_Å": 1.147, "next_O_Å": 1.34, "between_those_O_Å": 2.39, "nearest_O's_metals": "Zn at 1.94 Å (4 O), Zn at 1.96 Å (4 O), Zn at 2.05 Å (4 O)", "Bader_charge_e": 0.59}], "atoms_within_3.5_Å_of_the_moving_H_xyz": "H 0.00 0.00 0.00; O -0.32 -0.53 0.97; O 0.14 -0.08 -1.33; Zn -1.07 -1.41 -0.73; Zn 1.48 -1.07 1.45; O -1.70 1.87 0.66; Zn -1.69 0.41 2.02; Ga -0.11 2.80 0.62; In 0.07 1.48 -2.65; Zn -2.74 1.06 -0.96; O 0.55 2.86 -1.11; O -3.08 -0.79 -0.52; O 1.02 2.27 2.07; O 1.58 -2.84 0.42; O 3.28 -0.70 0.64", "imaginary_wavenumber_cm⁻¹": 822}, "end": {"hydrogen_is": "a hydroxyl", "hydrogen": [{"nearest_O_Å": 0.97, "next_O_Å": 2.23, "between_those_O_Å": 2.72, "nearest_O's_metals": "Zn at 2.03 Å (4 O), Zn at 2.03 Å (4 O), Zn at 2.07 Å (4 O)", "Bader_charge_e": 0.56}]}, "end_over_the_start_eV": {"r²SCAN": 0.91, "HSE06": 0.87, "DD-PBE0": 0.86, "HISS": 0.85}, "barrier_eV": {"r²SCAN": 1.14, "HSE06": 1.11, "DD-PBE0": 1.11, "HISS": 1.11}, "barrier's_range_across_methods": {"eV": 0.04, "percent_of_their_mean": 3}, "zero-point_change_eV": -0.06, "rates": {"100 °C": {"prefactor_THz": 130.0, "log10_of_the_rate_per_second": {"r²SCAN": -1.3, "HSE06": -0.9, "DD-PBE0": -0.9, "HISS": -0.8}, "range_in_decades": 0.5, "H's_rate_over_D's": 3.9}, "250 °C": {"prefactor_THz": 54.0, "log10_of_the_rate_per_second": {"r²SCAN": 2.7, "HSE06": 3.0, "DD-PBE0": 3.0, "HISS": 3.1}, "range_in_decades": 0.4, "H's_rate_over_D's": 2.7}, "400 °C": {"prefactor_THz": 33.0, "log10_of_the_rate_per_second": {"r²SCAN": 5.0, "HSE06": 5.2, "DD-PBE0": 5.2, "HISS": 5.3}, "range_in_decades": 0.3, "H's_rate_over_D's": 2.2}}}], "notes": ["At the start, relaxing in HSE06 led to another structure, with a move of 0.8 Å, so that has no value."]}, {"charge": "−1", "start": {"hydrogen_is": "H on metal", "hydrogen": [{"nearest_O_Å": 2.355, "its_metals": "Ga at 1.71 Å (4 O), Zn at 1.77 Å (4 O)", "Bader_charge_e": -0.5}]}, "search": "22 relaxations at neighbouring places, 17 NEBs and 21 saddles", "ionising": "It can give electrons to the conduction band, as it becomes a hydroxyl. In r²SCAN the lowest such way found has its top 1.29 eV over the start. That is only an upper bound, and has no rate, since the band lies well over its true edge at this k-point.", "hops": [{"hop": "H moves among the metals", "saddles_on_the_way": 1, "H_moves_Å": [2.12], "film's_change": {"furthest_move": "O by 0.83 Å", "move_over_0.5_Å": "2 O and 1 Zn", "bonds_broken": "1 Zn–O", "bonds_made": "2 Zn–O"}, "saddle": {"its_unstable_mode_moves_most": "H", "hydrogen": [{"nearest_O_Å": 2.377, "its_metals": "Ga at 1.81 Å (4 O), In at 2.40 Å (6 O)", "Bader_charge_e": -0.54}], "atoms_within_3.5_Å_of_the_moving_H_xyz": "H 0.00 0.00 0.00; Ga 1.30 0.55 1.14; Zn -1.52 1.70 0.43; O -0.39 -0.93 -2.15; O 0.26 2.15 1.02; In 1.59 -0.93 -1.53; Ga -1.91 -0.99 -1.14; O 0.56 -0.66 2.29; O 2.61 -0.23 0.08; Ga -0.93 -1.63 1.97; O -2.61 0.66 -0.78; O -1.91 -2.09 0.43; O 1.32 -2.94 -0.54; O 0.44 2.51 -2.25", "imaginary_wavenumber_cm⁻¹": 110}, "end": {"hydrogen_is": "H on metal", "hydrogen": [{"nearest_O_Å": 2.402, "its_metals": "In at 1.87 Å (6 O), Ga at 1.93 Å (4 O)", "Bader_charge_e": -0.47}]}, "end_over_the_start_eV": {"r²SCAN": 0.42, "HSE06": 0.42, "DD-PBE0": 0.41, "HISS": 0.39}, "barrier_eV": {"r²SCAN": 0.64, "HSE06": 0.67, "DD-PBE0": 0.69, "HISS": 0.76, "HSE06, relaxed": 0.68}, "barrier's_range_across_methods": {"eV": 0.12, "percent_of_their_mean": 17}, "zero-point_change_eV": -0.06, "rates": {"100 °C": {"prefactor_THz": 31.0, "log10_of_the_rate_per_second": {"r²SCAN": 4.8, "HSE06": 4.4, "DD-PBE0": 4.2, "HISS": 3.2, "HSE06, relaxed": 4.3}, "range_in_decades": 1.6, "H's_rate_over_D's": 1.4}, "250 °C": {"prefactor_THz": 22.0, "log10_of_the_rate_per_second": {"r²SCAN": 7.1, "HSE06": 6.8, "DD-PBE0": 6.7, "HISS": 6.0, "HSE06, relaxed": 6.8}, "range_in_decades": 1.2, "H's_rate_over_D's": 1.2}, "400 °C": {"prefactor_THz": 18.0, "log10_of_the_rate_per_second": {"r²SCAN": 8.4, "HSE06": 8.2, "DD-PBE0": 8.1, "HISS": 7.5, "HSE06, relaxed": 8.2}, "range_in_decades": 0.9, "H's_rate_over_D's": 1.2}}, "notes": ["At the end, relaxing in HSE06 led to another structure, with a move of 1.5 Å, so that has no value."]}, {"hop": "H moves among the metals", "saddles_on_the_way": 1, "H_moves_Å": [3.19], "film's_change": {"furthest_move": "O by 1.05 Å", "move_over_0.5_Å": "4 O and 1 Zn", "bonds_broken": "4 Zn–O", "bonds_made": "1 In–O and 3 Zn–O"}, "saddle": {"its_unstable_mode_moves_most": "H", "hydrogen": [{"nearest_O_Å": 2.377, "its_metals": "Ga at 1.81 Å (4 O), In at 2.40 Å (6 O)", "Bader_charge_e": -0.54}], "atoms_within_3.5_Å_of_the_moving_H_xyz": "H 0.00 0.00 0.00; Ga 1.30 0.55 1.13; Zn -1.53 1.70 0.43; O -0.39 -0.92 -2.16; O 0.26 2.15 1.02; In 1.59 -0.93 -1.53; Ga -1.91 -0.99 -1.14; O 0.56 -0.65 2.29; O 2.61 -0.23 0.08; Ga -0.93 -1.63 1.97; O -2.61 0.67 -0.78; O -1.91 -2.09 0.43; O 1.32 -2.93 -0.54; O 0.44 2.52 -2.25", "imaginary_wavenumber_cm⁻¹": 109}, "end": {"hydrogen_is": "H on metal", "hydrogen": [{"nearest_O_Å": 2.386, "its_metals": "In at 1.78 Å (5 O), Zn at 1.88 Å (4 O)", "Bader_charge_e": -0.41}]}, "end_over_the_start_eV": {"r²SCAN": 0.24, "HSE06": 0.24, "DD-PBE0": 0.22, "HISS": 0.14, "HSE06, relaxed": 0.23}, "barrier_eV": {"r²SCAN": 0.64, "HSE06": 0.67, "DD-PBE0": 0.69, "HISS": 0.76, "HSE06, relaxed": 0.68}, "barrier's_range_across_methods": {"eV": 0.12, "percent_of_their_mean": 17}, "zero-point_change_eV": -0.06, "rates": {"100 °C": {"prefactor_THz": 30.0, "log10_of_the_rate_per_second": {"r²SCAN": 4.8, "HSE06": 4.4, "DD-PBE0": 4.2, "HISS": 3.2, "HSE06, relaxed": 4.3}, "range_in_decades": 1.6, "H's_rate_over_D's": 1.4}, "250 °C": {"prefactor_THz": 21.0, "log10_of_the_rate_per_second": {"r²SCAN": 7.1, "HSE06": 6.8, "DD-PBE0": 6.7, "HISS": 6.0, "HSE06, relaxed": 6.8}, "range_in_decades": 1.2, "H's_rate_over_D's": 1.2}, "400 °C": {"prefactor_THz": 18.0, "log10_of_the_rate_per_second": {"r²SCAN": 8.4, "HSE06": 8.2, "DD-PBE0": 8.1, "HISS": 7.5, "HSE06, relaxed": 8.2}, "range_in_decades": 0.9, "H's_rate_over_D's": 1.2}}}]}], "note_on_the_runs": "A run of rough relaxations has up to four, with the time of all and the steps of the longest.", "run_times": ["rough r²SCAN relaxations of a search, in our DFT code, 11 runs (155 atoms): 187 to 502 s each on 8 vCPUs (AMD EPYC).", "rough r²SCAN bands, with their saddles and descents, in our DFT code, 42 runs (155 atoms): 141 to 2,005 s each on 8 vCPUs (AMD EPYC).", "r²SCAN saddle search and single point, in our DFT code, 6 runs (155 atoms): 251 to 735 s each on 8 vCPUs (AMD EPYC).", "single points in HSE06, DD-PBE0, HISS, with the search for lower states, in our DFT code, 10 runs (155 atoms): 35 to 58 s each on one H200.", "HSE06 saddle search and single point, in our DFT code, 5 runs (155 atoms): 23 to 34 s each on one H200.", "r²SCAN relaxation and single point, in our DFT code, 5 runs (155 atoms): 195 to 226 s each on 8 vCPUs (AMD EPYC).", "HSE06 relaxation and single point, in our DFT code, 5 runs (155 atoms): 19 to 25 s each on one H200.", "the whole cell's rough r²SCAN force constants, by finite differences, in our DFT code, 7 runs (155 atoms): 136 to 153 s each on one H200."]}